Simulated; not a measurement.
{"formula": "Ti2VC2", "space_group": "C2/m", "property": "shifts of the vibrations at Γ with pressure", "method": {"name": "harmonic modes at Γ, from force constants by displacements in r²SCAN, in cells with 2% less and more volume, with the shape and atoms relaxed, in the same magnetic order", "program": "The DFT code, with our own scripts for the modes and their slopes", "known_error": "In our only test on a metal, Sb, the slope was nearly twice the measured one, while in 14 insulators without moments, half of 62 measured slopes, all under 10 cm⁻¹ per GPa, were met within 0.4."}, "notes": ["A Grüneisen parameter is −d ln ν/d ln V, and a slope is that times the frequency over the bulk modulus, both at zero pressure and 0 K.", "In our tests on 20 non-magnetic metals in r²SCAN, 1.5 times the k-points along each axis changed the highest line's Grüneisen parameter by 3% or less in 18, and by 10 and 14% in the other two.", "In our tests, two codes' Grüneisen parameters differed by up to 0.15 for lines above 170 cm⁻¹, and mostly by up to 0.4 for those from 90 to 150, and none under 90 was compared.", "The cell's angles change too, so the axes' changes needn't add up to the volume's.", "The k-points can move a metal's low modes far: in our tests a denser mesh raised one by half in one metal, and made a large imaginary one real in another.", "The remaining notes are on the crystal's structure and ground state.", "r²SCAN can give a metal moments that are too large, or that the real one lacks, and can choose the wrong order."], "caution": "Some of these results are doubtful; see the notes after them.", "structure": {"cell": {"a": 9.592, "b": 4.34, "c": 5.967, "beta": 111.72}, "sites": [["Ti", "4i", 0.0139, 0, 0.2474], ["Ti", "4i", 0.3329, 0, 0.9169], ["V", "4i", 0.3473, 0, 0.4033], ["C", "4i", 0.1699, 0, 0.0881], ["C", "4i", 0.4958, 0, 0.7401]], "relaxed_in": "r²SCAN", "starting_structure": "a calculated one from the Alexandria database"}, "values": {"highest_mode_slope_cm-1_per_GPa": 4.3, "highest_mode_gruneisen_parameter": 1.2, "least_gruneisen_parameter_of_modes_from_50_cm-1": 0.43, "modes": [{"frequency_cm-1": 210, "symmetry": "Bg", "allowed_in": "Raman", "gruneisen_parameter": 1.04, "slope_cm-1_per_GPa": 1.1, "kinetic_energy_and_motion": "V 95%"}, {"frequency_cm-1": 238, "symmetry": "Au", "allowed_in": "infrared", "gruneisen_parameter": 0.97, "slope_cm-1_per_GPa": 1.2, "kinetic_energy_and_motion": "V 70%, Ti 26%"}, {"frequency_cm-1": 239, "symmetry": "Ag", "allowed_in": "Raman", "gruneisen_parameter": 0.94, "slope_cm-1_per_GPa": 1.1, "kinetic_energy_and_motion": "Ti 74%, V 20%"}, {"frequency_cm-1": 250, "symmetry": "Ag", "allowed_in": "Raman", "gruneisen_parameter": 1.6, "slope_cm-1_per_GPa": 2.0, "kinetic_energy_and_motion": "V 60%, Ti 39%"}, {"frequency_cm-1": 257, "symmetry": "Bg", "allowed_in": "Raman", "gruneisen_parameter": 0.43, "slope_cm-1_per_GPa": 0.6, "kinetic_energy_and_motion": "Ti 90%"}, {"frequency_cm-1": 261, "symmetry": "Bu", "allowed_in": "infrared", "gruneisen_parameter": 0.95, "slope_cm-1_per_GPa": 1.3, "kinetic_energy_and_motion": "Ti 52%, V 45%"}, {"frequency_cm-1": 282, "symmetry": "Bu", "allowed_in": "infrared", "gruneisen_parameter": 1.33, "slope_cm-1_per_GPa": 1.9, "kinetic_energy_and_motion": "Ti 71%, V 28%"}, {"frequency_cm-1": 304, "symmetry": "Ag", "allowed_in": "Raman", "gruneisen_parameter": 0.81, "slope_cm-1_per_GPa": 1.3, "kinetic_energy_and_motion": "Ti 69%, V 27%"}, {"frequency_cm-1": 309, "symmetry": "Au", "allowed_in": "infrared", "gruneisen_parameter": 0.74, "slope_cm-1_per_GPa": 1.2, "kinetic_energy_and_motion": "Ti 94%"}, {"frequency_cm-1": 310, "symmetry": "Bg", "allowed_in": "Raman", "gruneisen_parameter": 1.01, "slope_cm-1_per_GPa": 1.6, "kinetic_energy_and_motion": "Ti 91%"}, {"frequency_cm-1": 317, "symmetry": "Ag", "allowed_in": "Raman", "gruneisen_parameter": 1.14, "slope_cm-1_per_GPa": 1.8, "kinetic_energy_and_motion": "Ti 70%, V 27%"}, {"frequency_cm-1": 324, "symmetry": "Bu", "allowed_in": "infrared", "gruneisen_parameter": 1.29, "slope_cm-1_per_GPa": 2.1, "kinetic_energy_and_motion": "Ti 94%"}, {"frequency_cm-1": 349, "symmetry": "Bu", "allowed_in": "infrared", "gruneisen_parameter": 1.24, "slope_cm-1_per_GPa": 2.2, "kinetic_energy_and_motion": "Ti 54%, V 42%"}, {"frequency_cm-1": 350, "symmetry": "Ag", "allowed_in": "Raman", "gruneisen_parameter": 0.95, "slope_cm-1_per_GPa": 1.7, "kinetic_energy_and_motion": "Ti 91%"}, {"frequency_cm-1": 364, "symmetry": "Ag", "allowed_in": "Raman", "gruneisen_parameter": 1.11, "slope_cm-1_per_GPa": 2.1, "kinetic_energy_and_motion": "Ti 49%, V 46%"}, {"frequency_cm-1": 567, "symmetry": "Bg", "allowed_in": "Raman", "gruneisen_parameter": 1.64, "slope_cm-1_per_GPa": 4.7, "kinetic_energy_and_motion": "C 90%; stretches Ti–C"}, {"frequency_cm-1": 587, "symmetry": "Ag", "allowed_in": "Raman", "gruneisen_parameter": 1.3, "slope_cm-1_per_GPa": 3.9, "kinetic_energy_and_motion": "C 91%; stretches Ti–C and V–C"}, {"frequency_cm-1": 590, "symmetry": "Au", "allowed_in": "infrared", "gruneisen_parameter": 1.49, "slope_cm-1_per_GPa": 4.5, "kinetic_energy_and_motion": "C 94%; stretches Ti–C"}, {"frequency_cm-1": 595, "symmetry": "Bu", "allowed_in": "infrared", "gruneisen_parameter": 1.26, "slope_cm-1_per_GPa": 3.8, "kinetic_energy_and_motion": "C 86%; stretches Ti–C and V–C"}, {"frequency_cm-1": 605, "symmetry": "Bg", "allowed_in": "Raman", "gruneisen_parameter": 1.4, "slope_cm-1_per_GPa": 4.3, "kinetic_energy_and_motion": "C 96%; stretches Ti–C"}, {"frequency_cm-1": 613, "symmetry": "Bu", "allowed_in": "infrared", "gruneisen_parameter": 1.13, "slope_cm-1_per_GPa": 3.5, "kinetic_energy_and_motion": "C 87%; stretches Ti–C and V–C"}, {"frequency_cm-1": 615, "symmetry": "Au", "allowed_in": "infrared", "gruneisen_parameter": 1.46, "slope_cm-1_per_GPa": 4.6, "kinetic_energy_and_motion": "C 82%, Ti 18%; stretches Ti–C"}, {"frequency_cm-1": 631, "symmetry": "Ag", "allowed_in": "Raman", "gruneisen_parameter": 1.04, "slope_cm-1_per_GPa": 3.4, "kinetic_energy_and_motion": "C 95%; stretches V–C and Ti–C"}, {"frequency_cm-1": 658, "symmetry": "Bu", "allowed_in": "infrared", "gruneisen_parameter": 1.05, "slope_cm-1_per_GPa": 3.5, "kinetic_energy_and_motion": "C 93%; stretches Ti–C"}, {"frequency_cm-1": 674, "symmetry": "Ag", "allowed_in": "Raman", "gruneisen_parameter": 1.12, "slope_cm-1_per_GPa": 3.8, "kinetic_energy_and_motion": "C 95%; stretches Ti–C"}, {"frequency_cm-1": 681, "symmetry": "Bu", "allowed_in": "infrared", "gruneisen_parameter": 1.2, "slope_cm-1_per_GPa": 4.2, "kinetic_energy_and_motion": "C 96%; stretches Ti–C and V–C"}, {"frequency_cm-1": 708, "symmetry": "Ag", "allowed_in": "Raman", "gruneisen_parameter": 1.2, "slope_cm-1_per_GPa": 4.3, "kinetic_energy_and_motion": "C 98%; stretches Ti–C and V–C"}], "bulk_modulus_GPa": 197, "percent_change_of_axes_for_1_percent_of_volume": {"a": 0.34, "b": 0.31, "c": 0.37}}, "ground_state": {"method": "r²SCAN", "program": "dft", "energy_above_hull_meV_per_atom": 73, "magnetic_order": "antiferromagnetic"}, "notes_on_the_results": {"notes": ["If it's really a metal, free electrons largely hide the infrared lines.", "A separate calculation of its harmonic spectrum, by frozen waves, found no imaginary mode at its own wavevectors."]}, "run_times": {"this_property": ["r²SCAN relaxation in a fixed cell, 7 runs (20 atoms, 432 k-points, spin-polarised): from 51 s (2 steps) to 73 s (4 steps) on 16 vCPUs (AMD EPYC), summing to 7.1 min.", "r²SCAN finite-difference Γ-point phonons with their ground state, 3 runs (20 atoms, 432 k-points, spin-polarised): 76 to 88 min each on 16 vCPUs (Intel Xeon), summing to 4.1 h.", "Together these used 67 vCPU-hours."]}}